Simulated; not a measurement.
{"formula": "SrNiN3", "space_group": "C2/m", "property": "large polarons", "method": {"name": "r²SCAN, by Fröhlich's model and Feynman's solution of it, from the band masses, the Born charges and the vibrations at Γ", "program": "dft", "known_error": "In our tests on six simple semiconductors and halides, the electrons' coupling lay within 20% of the value that follows from measurements in five (listed by Devreese, arXiv:cond-mat/0004497) and was half of it in CuCl (whose measured phonon we took from memory), and holes, edges of d or f bands and compounds of Pb, Bi or Po weren't tested."}, "notes": ["Masses are in electron masses, at the polar phonons' energy from each band edge, and α is the Fröhlich coupling. The model leaves out short-range forces, which can trap a carrier whatever its α.", "Here k is in the reciprocal vectors of the cell that is given."], "caution": "Some of these results are doubtful; see the notes after them.", "structure": {"cell": {"a": 11.387, "b": 4.079, "c": 7.509, "beta": 103.59}, "sites": [["Sr", "4i", 0.1753, 0, 0.3049], ["Ni", "4i", 0.4617, 0, 0.3515], ["N", "4i", 0.3531, 0, 0.9717], ["N", "4i", 0.375, 0, 0.5314], ["N", "4i", 0.3955, 0, 0.1268]], "relaxed_in": "r²SCAN", "starting_structure": "a calculated one from the Alexandria database"}, "values": {"electron_frohlich_coupling": 2.41, "electron_polaron_binding_meV": 91, "electron_polaron_mass_m_e": 5.9, "hole_frohlich_coupling": null, "hole_polaron_binding_meV": null, "hole_polaron_mass_m_e": null, "mean_longitudinal_polar_phonon_meV": 37}, "ground_state": {"method": "r²SCAN", "program": "dft", "energy_above_hull_meV_per_atom": 58, "magnetic_order": "none"}, "notes_on_the_results": {"notes": ["ε∞ is 6.85 and ε₀ is 10.9, and 1/ε∞ − 1/ε₀, as a mean over directions, is 0.0607. The longitudinal polar modes that screen most lie between 15 and 82 meV. One mean stands for them only roughly.", "Electrons, at Γ: the conductivity mass is 3.6, and α uses ⟨√m⟩² = 3.5. Summed over the polar modes, α is 2.41, and with a mean phonon of 37 meV the length √(ħ/2mω) is 5.5 Å. The polaron is bound by 91.0 meV, and its mass is 5.9. So heavy a carrier, with so short a length, may really be a small polaron, which this model doesn't describe.", "Holes, at the zone-boundary point k = (1, 0, 0): the conductivity mass is 4.4, and α uses ⟨√m⟩² = 7.2. Summed over the polar modes, α is 3.10, and with a mean phonon of 37 meV the length √(ħ/2mω) is 3.8 Å. The polaron is bound by 119 meV, and its mass is 13. With the band's anisotropy, the coupling adds to the polaron's mass, to first order, as α = 4.73 would in a round band. By direction and band, the masses run from about 1.9 to 110 or more, so one mass stands for them only roughly. So heavy a carrier, with so short a length, may really be a small polaron, which this model doesn't describe. The conductivity mass and the polaron's mass are unsure, since they depend on how the band is interpolated and averaged between the calculated directions. The band is no ellipsoid, and by a rough estimate its warping could change the polaron's mass by over a fifth. None of these numbers for the holes counts as a value, since in r²SCAN another valley at a point near k = (1.05, 0, −0.19), or a flat stretch of the band, lies within 0.05 eV of their edge, and the model leaves that out.", "Each band within 0.12 eV of an edge is calculated out to 0.4 Å⁻¹ from it, and interpolated smoothly between the calculated directions. The conductivity mass is from the carriers' mean squared speed in those bands, by Boltzmann's weights. Their kT is set to two fifths of the phonons' energy, so that a parabolic band's current would be carried at that energy.", "For the coupling and the range of masses, a band is taken as a parabola in each direction, which understates α and the polaron's mass where it flattens further out. Where it doesn't reach the phonons' energy, the parabola is fitted where it comes nearest to that, and is rough. In the coupling, a split-off band counts by its Boltzmann factor at 300 K, or is left out if it's over 0.04 eV away and flat in some direction. A polaron's mass is the conductivity mass times the factor that Feynman's whole solution gives for the ellipsoid that best fits its band.", "With so narrow a calculated gap, ε∞ and a light band's mass can be far off, and the polarons' values with them.", "The remaining notes are on the crystal's structure and ground state.", "At its size, the gap in r²SCAN is typically 20 to 40% too narrow, by our tests, and can be under half the real one."]}, "run_times": {"this_property": ["r²SCAN DFPT Γ-point phonons, permittivity and Born charges with their ground state (10 atoms, 225 k-points, further k-points of its own for the field's response): 36 s on 16 vCPUs (AMD EPYC).", "r²SCAN single point with band energies, 2 runs (10 atoms, 120 k-points, bands at 105 k-points): 4 to 8 s each on 16 vCPUs.", "r²SCAN single point with band energies, 3 runs (10 atoms, 120 k-points): from 17 s (bands at 16 k-points) to 24 s (bands at 45 k-points) on 4 vCPUs (Intel Xeon), summing to 58 s.", "r²SCAN single point with band energies, 10 runs (10 atoms, 120 k-points): from 6 s to 22 s (both of those: bands at 15 k-points) on 4 vCPUs (Intel Xeon), summing to 2.3 min.", "Together these used 26 vCPU-minutes."]}}